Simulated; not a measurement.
{"formula": "Ba2ScHO3", "space_group": "P4/nmm", "property": "relaxed structure and formation energy", "method": {"name": "r²SCAN", "program": "dft", "known_error": "On oxides and halides in our tests, it missed measured formation enthalpies by 0.07 eV per atom and volumes by 1% on average. Its competing phases and elements may have used any of our builds. Put on one zero, their energies agreed within 0.13 meV per atom in nine of ten, but about one magnetic run in fifty ended in another state."}, "notes": ["A learned potential took the relaxation's first steps, and DFT finished it. No distortion of lower symmetry was looked for, except any that an order of spins or orbitals brings, so the crystal may be unstable against one.", "The hull is built from a list of measured and predicted phases of these elements, in the same method. Most of those were relaxed by a learned potential and then loosely by DFT, which in a few left the potential's cell as it was.", "In our tests the cohesive energies of 22 transition metals missed by 0.4 eV per atom on average, and a compound carries its elements' errors in proportion.", "A label such as Ba1 counts that element's sites, in the structure's order.", "The formation energy is relative to bcc Ba, hcp Sc (ferromagnetic in r²SCAN, unlike the real metal; the moments lower that metal by about 40 meV per Sc atom), O₂ molecules and H₂ molecules.", "Our list of phases has no other structure of this formula, so none was compared.", "The gap in r²SCAN is typically 20 to 30% too narrow, by our tests."], "values": {"formation_energy_eV_per_atom": -2.808, "energy_above_hull_meV_per_atom": 0, "cohesive_energy_eV_per_atom": 5.52, "band_gap_eV": 3.99, "gap_is_direct": false, "least_direct_gap_eV": 4.15, "density_g_per_cm3": 5.13, "volume_Å3_per_atom": 17.05, "magnetic_order": "none", "dimensions_of_bonding": 3, "is_polar": false, "nearest_neighbours_Å": {"Sc–O": 2.0, "Sc–H": 2.57, "Ba–O": 2.64}, "neighbours": {"Ba1": "9 O (1 at 2.64 and 8 at 2.94 Å)", "Ba2": "4 O at 2.67 Å and 5 H (1 at 2.90 and 4 at 2.99 Å)", "Sc": "5 O (1 at 2.00 and 4 at 2.09 Å) and 1 H at 2.57 Å [ScO₅ square pyramid]", "O1": "1 Sc at 2.00 Å and 5 Ba (1 at 2.64 and 4 at 2.94 Å)", "O2": "2 Sc at 2.09 Å (164° apart) and 4 Ba (2 at 2.67 and 2 at 2.94 Å)", "H": "1 Sc at 2.57 Å and 5 Ba (1 at 2.90 and 4 at 2.99 Å)"}, "shortest_distances_of_other_pairs_Å": {"Ba–Sc": 3.44, "Ba–Ba": 3.77}, "lowest_mixture_of_other_formulas": [{"formula": "Ba3Sc2H2O5", "space_group": "I4/mmm", "share_of_atoms": 0.857, "formation_energy_eV_per_atom": -2.793, "structure_is_by_analogy": true}, {"formula": "BaO", "space_group": "Fm-3m", "share_of_atoms": 0.143, "formation_energy_eV_per_atom": -2.759, "structure_is_from": "the Materials Project"}], "energy_above_that_mixture_meV_per_atom": -20}, "structure": {"origin_choice": 2, "cell": {"a": 4.147, "c": 13.879}, "sites": [["Ba", "2c", 0.25, 0.25, 0.1024], ["Ba", "2c", 0.25, 0.25, 0.374], ["Sc", "2c", 0.25, 0.25, 0.7684], ["O", "2c", 0.25, 0.25, 0.9122], ["O", "4f", 0.75, 0.25, 0.2529], ["H", "2c", 0.25, 0.25, 0.5832]], "relaxed_in": "r²SCAN", "before_relaxation": {"source": "a guess, made by putting other elements into another crystal's structure, and relaxing or resizing it with learned potentials", "space_group": "P4/nmm", "origin_choice": 2, "cell": {"a": 4.151, "c": 13.769}, "sites": [["Ba", "2c", 0.25, 0.25, 0.1027], ["Ba", "2c", 0.25, 0.25, 0.3757], ["Sc", "2c", 0.25, 0.25, 0.7665], ["O", "2c", 0.25, 0.25, 0.9114], ["O", "4f", 0.75, 0.25, 0.2548], ["H", "2c", 0.25, 0.25, 0.584]]}}, "notes_on_the_results": {"notes": ["Through its 9 O, Ba1 shares faces with 5 Ba and 4 Sc, edges with 4 Ba, and corners with 8 Ba and 1 Sc. Through its 4 O and 5 H, Ba2 shares faces with 5 Ba and 4 Sc, edges with 4 Ba, and corners with 8 Ba and 1 Sc. Through its 5 O and 1 H, Sc shares faces with 8 Ba, and corners with 2 Ba and 4 Sc (Sc–O–Sc 164°).", "The relaxed crystal is itself among the listed phases, one built by analogy with a form of Ba₂ScO₃F.", "No moments survive from a start with parallel spins.", "The band gap is indirect, from a point near k = (0.21, 0, 0.5) to Γ. The least direct gap lies at a point near k = (0.05, 0, 0). Here k is in the reciprocal axes of the conventional cell."]}, "run_times": {"relaxation_and_ground_state": ["The learned potential PET-MAD, first guess at the structure, which DFT may not use (14 atoms): 7 s on 4 vCPUs (AMD EPYC).", "r²SCAN single point, 2 runs (14 atoms): 15 s (36 k-points, spin-polarised) and 17 s (243 k-points) on 4 vCPUs (Intel Xeon).", "r²SCAN relaxation (14 atoms, 36 k-points, 6 steps): 24 s on 4 vCPUs (Intel Xeon).", "r²SCAN single point with band energies, 3 runs (14 atoms, 36 k-points): from 12 s (bands at 24 k-points) to 21 s (bands at 27 k-points) on 4 vCPUs (Intel Xeon), summing to 49 s.", "Together these used 7.5 vCPU-minutes."]}}